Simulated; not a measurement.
{"formula": "CuAsSe2", "space_group": "Pna2_1", "property": "relaxed structure and formation energy", "method": {"name": "r²SCAN", "program": "dft", "known_error": "On compounds other than oxides and halides in our tests, it missed measured formation enthalpies by 0.06 eV per atom and volumes by 1.6% on average. Its competing phases and elements may have used any of our builds. Put on one zero, their energies agreed within 0.13 meV per atom in nine of ten, but about one magnetic run in fifty ended in another state."}, "notes": ["A learned potential took the relaxation's first steps, and DFT finished it. No distortion of lower symmetry was looked for, except any that an order of spins or orbitals brings, so the crystal may be unstable against one.", "The hull is built from a list of measured and predicted phases of these elements, in the same method. Most of those were relaxed by a learned potential and then loosely by DFT, which in a few left the potential's cell as it was.", "In our tests the cohesive energies of 22 transition metals missed by 0.4 eV per atom on average, and a compound carries its elements' errors in proportion.", "A label such as Se1 counts that element's sites, in the structure's order.", "The formation energy is relative to fcc Cu, black As (not its usual form) and trigonal Se.", "r²SCAN puts Cu's and Ag's filled d levels too high, so such a compound's gap is typically 0.6 to 1.1 eV too narrow, and can close."], "caution": "Some of these results are doubtful; see the notes after them.", "values": {"formation_energy_eV_per_atom": -0.094, "energy_above_hull_meV_per_atom": 79, "cohesive_energy_eV_per_atom": 3.05, "band_gap_eV": 0.24, "gap_is_direct": false, "least_direct_gap_eV": 0.28, "density_g_per_cm3": 5.18, "volume_Å3_per_atom": 23.75, "magnetic_order": "none", "dimensions_of_bonding": 3, "is_polar": true, "nearest_neighbours_Å": {"As–Se": 2.36, "Cu–Se": 2.37}, "neighbours": {"Cu": "4 Se at 2.37 to 2.43 Å [CuSe₄ tetrahedron, angles 103 to 115°]", "As": "3 Se (1 at 2.36, 1 at 2.48 and 1 at 2.58 Å) [AsSe₃ trigonal pyramid]", "Se1": "2 Cu at 2.39 and 2.43 Å and 2 As at 2.48 and 2.58 Å", "Se2": "1 As at 2.36 Å and 2 Cu at 2.37 and 2.40 Å"}, "shortest_distances_of_other_pairs_Å": {"Cu–Cu": 3.83}, "lowest_mixture_of_other_formulas": [{"formula": "Cu3AsSe4", "space_group": "I-42m", "share_of_atoms": 0.5, "formation_energy_eV_per_atom": -0.194, "structure_is_from": "the Materials Project"}, {"formula": "As2Se3", "space_group": "P2_1/c", "share_of_atoms": 0.312, "formation_energy_eV_per_atom": -0.141, "structure_is_from": "the Materials Project"}, {"formula": "CuAsSe", "space_group": "Pnma", "share_of_atoms": 0.188, "formation_energy_eV_per_atom": -0.172, "structure_is_from": "the Materials Project"}], "energy_above_that_mixture_meV_per_atom": 79}, "measured": ["Measured on CuAsSe2 (phase not stated): formation enthalpy -73.8 kJ/mol, or -0.191 eV/atom (298 K, EMF)."], "structure": {"cell": {"a": 7.558, "b": 8.042, "c": 6.253}, "sites": [["Cu", "4a", 0.0472, 0.1302, 0], ["As", "4a", 0.1468, 0.6117, 0.0071], ["Se", "4a", 0.0299, 0.1482, 0.3808], ["Se", "4a", 0.1538, 0.6635, 0.3793]], "relaxed_in": "r²SCAN", "before_relaxation": {"source": "a calculated one from the Alexandria database", "space_group": "Pna2_1", "cell": {"a": 7.609, "b": 8.087, "c": 6.298}, "sites": [["Cu", "4a", 0.0548, 0.1319, 0], ["As", "4a", 0.1385, 0.6084, 0.0021], ["Se", "4a", 0.0333, 0.146, 0.3822], ["Se", "4a", 0.1421, 0.655, 0.3826]]}}, "notes_on_the_results": {"notes": ["With a gap as narrow as this crystal's, r²SCAN can put the wrong valley lowest, as it does in Ge.", "Through its 4 Se, Cu shares corners with 4 Cu (Cu–Se–Cu 105 to 126°) and 6 As. Through its 3 Se, As shares corners with 6 Cu and 2 As (As–Se–As 120°).", "Another structure of this formula, one built by analogy with a form of CuSbSe₂, in space group Pnma, lies 49 meV per atom below the crystal. That structure has a formation energy of −0.143 eV per atom and 22.4 Å³ per atom, and is listed with 16 atoms in its primitive cell. On its own mesh of k-points, that structure's gap is 0.3 eV in r²SCAN (a full calculation, which looks between those k-points, may find it up to 1 eV narrower, or closed).", "The CuAsSe in the mixture lies 3 meV per atom below a measured form, which is in space group Pbcn (COD 1528199).", "No moments survive from a start with parallel spins.", "The band gap is indirect, from a point near k = (0, 0.2, 0) to a point near k = (0.07, 0, 0). At their nearest, the two edges' k-points lie 0.17 Å⁻¹ apart. The least direct gap lies at Γ. Here k is in the reciprocal axes of the conventional cell."]}, "run_times": {"relaxation_and_ground_state": ["The learned potential PET-MAD, first guess at the structure, which DFT may not use (16 atoms): 12 s on 4 vCPUs (Intel Xeon).", "r²SCAN single point, 5 runs (16 atoms): from 13 s (36 k-points, light settings) to 55 s (128 k-points) on 4 vCPUs, summing to 3.0 min.", "r²SCAN relaxation (16 atoms, 48 k-points, 9 steps): 31 s on 16 vCPUs (AMD EPYC).", "r²SCAN single point with band energies (16 atoms, 72 k-points, bands at 94 k-points): 25 s on 16 vCPUs (AMD EPYC).", "r²SCAN single point with band energies (16 atoms, 72 k-points, bands at 11 k-points): 38 s on 4 vCPUs (Intel Xeon).", "Together these used 30 vCPU-minutes."]}}